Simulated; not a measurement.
{"material": "amorphous SiO₂/largely crystalline HfO₂ with an oxide layer of V", "family": "dipole layers between amorphous silica and largely crystalline hafnia", "design": {"dopant": "V", "codopant": null, "share": 50}, "added_cations_1e14_per_cm2": {"V": 7.26}, "method": "Learned potentials made this structure. NEP89 quenched the two films, and PET-MAD relaxed them, and then, with every mass set to 25 u, melted the middle of the stack at 5000 K, held it at 3200 K for 4.5 ps, cooled it to 1400 K in 9 ps and then to 100 K, and relaxed it. r²SCAN at 500 eV (PAW, Γ point, dipole correction) then relaxed it for up to 12 steps, towards 0.12 eV/Å. Atoms tagged 0 stayed where the potentials put them, and those tagged 2 moved as one body. The undoped stacks' and crystalline oxides' values were calculated beforehand in the DFT code, with the same PAW files. A threshold shift is the vacuum step of a blank, which is the same stack with a layer of HfO₂, less this stack's.", "check_against_measurements": "This method missed its check: for six elements, differences between mean shifts were 0.32 V off, where 0.25 was allowed and predicting no change gives 0.44. That supports a large change's direction, and not its size. The other quantities are unchecked. No measured shift was compared for V.", "limits": "There is no silicon channel, gate metal or fixed charge, and the layer was put at the interface by hand. The potentials have no explicit long-range electrostatics. PET-MAD's energies favour large dipoles more than r²SCAN's do, so it probably exaggerates differences between layers. The slab's free faces can set its gap. The melt's height is fixed by an assumed volume for each oxide, which the added thickness mostly repeats.", "note": "This is one small glass. Its step scatters from glass to glass by 0.6 to 1.2 V, depending on the layer, so only the mean of many is a prediction. A state's shares are as the DFT code divides it among the atoms, and another division would give other shares.", "zero_of_the_shifts": "The blank only adds HfO₂ to HfO₂, which should shift nothing, yet its vacuum step lies 0.26 ± 0.05 V from that of the stack with no layer, for an unknown cause. So the zero of these shifts is unsure by about that much, and those from the blank were mostly more negative than the measured ones.", "threshold_shift_of_all_cells_V": {"mean": -0.254, "standard_error": 0.067, "cells": 125, "mean_from_the_stack_with_no_layer": 0.003}, "r2SCAN": {"vacuum_step_hafnia_less_silica_eV": -1.786, "slab_gap_eV": 1.298, "highest_filled_state_shares": {"O": 0.95, "Si": 0.05, "Hf": 0.0, "V": 0.0}, "lowest_empty_state_shares": {"O": 0.25, "Si": 0.0, "Hf": 0.02, "V": 0.73}, "threshold_shift_V": 0.818, "largest_force_left_eV_per_angstrom": 0.18, "dopants": {"V": {"effective_coordination_number": 3.71, "oxygen_bond_angstrom": 1.713, "share_of_its_oxygens_on_Si": 0.25, "share_of_its_oxygens_on_Hf": 0.46}}, "Si_O_Si_bridges": 45, "oxygens_on_one_Si": 7, "O_O_bonds": 0}, "structure_from_the_learned_potentials": {"cell_angstrom": [10.5, 10.5, 30.0], "elements": "O O O Si O O Si O O Si Si Si O O Si Si O Si O Si O Si Si Si O O Si O Si O O O Si Si O O Si O O Si O O Si O O O O O O O O O O Si O Si Si O O Si O O O O O O O O Si O O O O Hf Hf O O O O O O O O Hf Hf O O Hf O O O Hf O O O O Hf Hf O O O O Hf O Hf O O O Hf O Hf Hf O O O O O Hf Hf Hf O O O Hf Hf O O Hf O Hf O O O Hf O Hf O O O O Hf O Hf O O O V V O O V O O V O O O O O O O O O V O V V O O O O V", "tags": "0110111100111100010000100000110111010111101111010000110011100111100010102121122122212112121111111122221112222122121112211221221112222211211222111111111111111111111111111111", "positions_angstrom": [[9.99, 1.163, 5.376], [7.036, 0.49, 11.131], [3.0, 9.125, 12.972], [6.334, 0.602, 7.166], [0.095, 8.574, 9.241], [7.938, 4.444, 13.012], [6.97, 3.714, 11.849], [7.785, 9.141, 21.229], [8.33, 4.993, 7.869], [7.31, 4.896, 9.133], [0.057, 1.436, 9.139], [4.322, 8.91, 9.824], [7.953, 7.099, 12.31], [10.272, 5.705, 12.629], [10.016, 8.405, 7.757], [2.273, 7.023, 6.986], [2.165, 5.665, 6.088], [8.174, 7.323, 10.651], [5.89, 4.426, 8.452], [10.462, 2.546, 6.165], [2.137, 4.033, 8.158], [7.879, 7.685, 5.943], [4.276, 3.827, 11.421], [8.198, 4.75, 6.252], [9.816, 9.944, 7.256], [5.176, 10.099, 6.614], [4.969, 8.501, 6.836], [7.59, 0.715, 6.148], [5.546, 1.077, 11.555], [7.193, 6.375, 9.806], [8.616, 7.689, 7.38], [4.622, 2.334, 10.893], [0.505, 6.265, 11.242], [0.953, 1.07, 11.734], [2.608, 6.528, 8.511], [7.716, 3.88, 10.366], [9.007, 10.452, 5.931], [3.344, 3.915, 12.788], [3.587, 4.708, 10.261], [7.817, 10.417, 9.892], [0.781, 10.028, 11.21], [3.49, 7.952, 6.392], [3.208, 7.713, 12.231], [8.047, 8.838, 10.219], [9.174, 0.735, 9.594], [4.842, 0.519, 12.965], [8.546, 9.016, 5.179], [1.591, 5.456, 14.266], [6.987, 0.029, 8.531], [0.841, 7.789, 7.036], [8.214, 6.169, 5.409], [1.482, 3.083, 5.805], [4.307, 7.785, 11.04], [3.282, 0.212, 13.205], [6.249, 7.796, 6.098], [5.566, 3.624, 7.054], [2.382, 5.122, 9.309], [5.127, 7.338, 15.982], [1.255, 0.401, 8.818], [2.477, 4.132, 6.573], [10.492, 2.224, 7.748], [6.547, 2.315, 12.426], [4.811, 10.317, 10.418], [2.725, 8.991, 9.499], [1.714, 7.237, 11.686], [5.664, 2.043, 7.366], [4.088, 3.887, 6.425], [4.992, 8.235, 8.425], [1.272, 9.575, 9.725], [6.736, 4.058, 6.005], [1.068, 5.144, 10.259], [9.41, 3.754, 5.822], [3.625, 0.381, 22.807], [9.156, 2.252, 16.95], [2.212, 5.638, 23.292], [10.368, 2.206, 20.978], [2.504, 9.182, 20.864], [8.833, 2.139, 24.771], [8.835, 9.135, 24.773], [2.476, 5.667, 21.159], [1.097, 0.388, 23.006], [6.348, 3.889, 23.007], [0.775, 9.139, 24.818], [6.644, 5.701, 19.286], [10.129, 0.387, 24.399], [7.532, 3.876, 19.385], [5.299, 7.529, 18.864], [2.213, 9.138, 23.292], [6.132, 3.903, 15.696], [8.834, 5.639, 24.774], [9.97, 0.886, 15.759], [9.052, 3.793, 20.711], [8.054, 0.264, 19.26], [1.644, 1.454, 17.136], [7.783, 5.644, 21.163], [2.29, 3.906, 19.181], [3.9, 7.327, 20.582], [6.756, 1.919, 19.319], [8.876, 7.382, 22.814], [3.583, 9.135, 24.765], [8.877, 0.383, 22.816], [0.775, 2.139, 24.82], [9.309, 0.333, 20.822], [5.036, 9.076, 20.892], [1.278, 5.746, 19.123], [6.349, 0.39, 23.006], [3.624, 3.885, 22.809], [1.096, 3.888, 23.004], [4.876, 7.388, 24.394], [10.256, 5.415, 20.466], [7.465, 9.139, 23.299], [2.211, 2.139, 23.291], [9.092, 3.915, 15.9], [6.023, 2.138, 24.82], [2.54, 2.13, 21.157], [6.583, 9.111, 17.348], [10.048, 2.954, 18.602], [4.876, 0.387, 24.392], [10.129, 3.887, 24.398], [1.251, 2.089, 19.419], [5.048, 2.401, 20.531], [1.098, 7.387, 23.006], [6.35, 7.389, 23.008], [3.727, 3.954, 20.69], [4.876, 3.887, 24.393], [6.023, 5.637, 24.821], [5.044, 5.582, 20.639], [6.66, 9.152, 19.523], [3.629, 4.709, 15.732], [7.463, 2.139, 23.298], [3.582, 2.136, 24.762], [3.584, 5.639, 24.763], [0.776, 5.637, 24.818], [10.129, 7.387, 24.398], [0.223, 7.569, 19.313], [9.217, 7.342, 20.757], [3.626, 7.383, 22.807], [5.208, 4.519, 18.197], [7.793, 2.035, 21.15], [8.874, 3.886, 22.816], [7.464, 5.638, 23.3], [6.023, 9.14, 24.82], [4.086, 0.461, 20.701], [10.279, 9.078, 21.138], [0.126, 5.653, 17.379], [7.326, 2.016, 17.417], [3.2, 0.822, 17.259], [1.164, 9.089, 19.578], [3.022, 0.914, 19.039], [5.649, 4.656, 11.743], [8.725, 5.92, 13.298], [4.296, 2.085, 16.863], [2.508, 1.166, 12.132], [9.174, 5.504, 16.485], [0.131, 1.233, 13.127], [3.914, 9.767, 16.844], [7.855, 5.723, 17.44], [0.532, 2.131, 10.562], [5.494, 0.331, 19.223], [2.526, 0.587, 14.642], [1.036, 2.918, 14.997], [1.775, 9.258, 18.124], [0.369, 0.24, 19.439], [5.083, 8.391, 17.163], [9.676, 6.775, 10.496], [0.836, 1.372, 14.755], [4.863, 3.839, 16.62], [7.832, 7.425, 19.33], [2.769, 6.99, 18.998], [8.915, 6.434, 14.936], [3.754, 6.609, 13.31], [3.116, 5.149, 14.058]]}, "structure_after_r2SCAN": {"cell_angstrom": [10.5, 10.5, 30.0], "elements": "O O O Si O O Si O O Si Si Si O O Si Si O Si O Si O Si Si Si O O Si O Si O O O Si Si O O Si O O Si O O Si O O O O O O O O O O Si O Si Si O O Si O O O O O O O O Si O O O O Hf Hf O O O O O O O O Hf Hf O O Hf O O O Hf O O O O Hf Hf O O O O Hf O Hf O O O Hf O Hf Hf O O O O O Hf Hf Hf O O O Hf Hf O O Hf O Hf O O O Hf O Hf O O O O Hf O Hf O O O V V O O V O O V O O O O O O O O O V O V V O O O O V", "tags": "0110111100111100010000100000110111010111101111010000110011100111100010102121122122212112121111111122221112222122121112211221221112222211211222111111111111111111111111111111", "positions_angstrom": [[9.99, 1.163, 5.376], [7.129, 0.433, 11.141], [3.086, 9.052, 12.977], [6.334, 0.602, 7.166], [0.13, 8.571, 9.235], [7.943, 4.55, 12.922], [7.008, 3.721, 11.812], [7.992, 8.842, 20.761], [8.33, 4.993, 7.869], [7.31, 4.896, 9.133], [0.107, 1.45, 9.144], [4.354, 8.881, 9.826], [7.945, 7.219, 12.2], [10.272, 5.855, 12.571], [10.016, 8.405, 7.757], [2.273, 7.023, 6.986], [2.165, 5.665, 6.088], [8.171, 7.334, 10.541], [5.89, 4.426, 8.452], [10.462, 2.546, 6.165], [2.137, 4.033, 8.158], [7.879, 7.685, 5.943], [4.329, 3.747, 11.341], [8.198, 4.75, 6.252], [9.816, 9.944, 7.256], [5.176, 10.099, 6.614], [4.969, 8.501, 6.836], [7.59, 0.715, 6.148], [5.646, 1.027, 11.537], [7.138, 6.379, 9.778], [8.616, 7.689, 7.38], [4.724, 2.263, 10.83], [0.484, 6.31, 11.147], [1.088, 1.021, 11.737], [2.608, 6.528, 8.511], [7.755, 3.88, 10.339], [9.007, 10.452, 5.931], [3.41, 3.74, 12.72], [3.603, 4.645, 10.227], [7.872, 10.424, 9.851], [0.842, 10.009, 11.189], [3.49, 7.952, 6.392], [3.175, 7.658, 12.171], [8.122, 8.838, 10.082], [9.212, 0.769, 9.587], [4.979, 0.464, 12.964], [8.546, 9.016, 5.179], [1.509, 5.038, 14.102], [6.987, 0.029, 8.531], [0.841, 7.789, 7.036], [8.214, 6.169, 5.409], [1.482, 3.083, 5.805], [4.298, 7.72, 11.009], [3.427, 0.126, 13.172], [6.249, 7.796, 6.098], [5.566, 3.624, 7.054], [2.399, 5.116, 9.3], [5.359, 6.983, 15.519], [1.285, 0.403, 8.797], [2.477, 4.132, 6.573], [10.492, 2.224, 7.748], [6.632, 2.309, 12.39], [4.891, 10.248, 10.456], [2.771, 9.016, 9.48], [1.67, 7.321, 11.571], [5.664, 2.043, 7.366], [4.088, 3.887, 6.425], [4.992, 8.235, 8.425], [1.31, 9.572, 9.694], [6.736, 4.058, 6.005], [1.104, 5.135, 10.275], [9.41, 3.754, 5.822], [3.831, 0.052, 22.327], [9.215, 2.219, 16.486], [2.419, 5.309, 22.812], [10.572, 1.865, 20.49], [2.696, 8.873, 20.343], [9.04, 1.81, 24.291], [9.042, 8.806, 24.292], [2.641, 5.332, 20.664], [1.304, 0.059, 22.526], [6.555, 3.56, 22.527], [0.982, 8.81, 24.338], [6.801, 5.376, 18.968], [10.336, 0.058, 23.919], [7.706, 3.572, 18.948], [5.447, 7.196, 18.399], [2.42, 8.809, 22.812], [6.103, 3.835, 15.434], [9.041, 5.31, 24.294], [9.967, 0.542, 15.634], [9.266, 3.448, 20.231], [8.216, -0.046, 18.796], [1.731, 1.124, 16.742], [7.976, 5.321, 20.717], [2.421, 3.58, 18.69], [4.055, 7.034, 20.121], [6.919, 1.6, 18.871], [9.083, 7.053, 22.334], [3.79, 8.807, 24.285], [9.084, 0.054, 22.336], [0.981, 1.81, 24.34], [9.505, 0.006, 20.341], [5.229, 8.751, 20.433], [1.432, 5.423, 18.686], [6.556, 0.061, 22.526], [3.83, 3.556, 22.328], [1.302, 3.559, 22.524], [5.083, 7.059, 23.913], [10.442, 5.112, 20.053], [7.671, 8.81, 22.819], [2.418, 1.81, 22.811], [8.934, 3.912, 15.438], [6.229, 1.809, 24.34], [2.732, 1.791, 20.636], [6.816, 8.725, 16.89], [10.158, 2.67, 18.174], [5.083, 0.058, 23.912], [10.336, 3.558, 23.918], [1.434, 1.744, 18.897], [5.226, 2.06, 20.091], [1.305, 7.058, 22.526], [6.556, 7.06, 22.528], [3.926, 3.636, 20.154], [5.083, 3.559, 23.913], [6.23, 5.309, 24.341], [5.205, 5.311, 20.287], [6.845, 8.846, 19.076], [3.548, 4.47, 15.643], [7.67, 1.81, 22.818], [3.788, 1.807, 24.282], [3.79, 5.31, 24.283], [0.983, 5.308, 24.338], [10.335, 7.058, 23.918], [0.387, 7.26, 18.824], [9.419, 7.037, 20.299], [3.832, 7.055, 22.327], [5.211, 4.073, 18.033], [7.998, 1.718, 20.68], [9.08, 3.557, 22.336], [7.67, 5.31, 22.82], [6.23, 8.811, 24.34], [4.232, 0.142, 20.181], [10.491, 8.753, 20.671], [0.055, 5.367, 17.069], [7.417, 1.819, 16.972], [3.383, 0.479, 16.636], [1.351, 8.755, 19.04], [3.205, 0.562, 18.468], [5.661, 4.617, 11.689], [8.703, 6.043, 13.191], [4.479, 1.76, 16.41], [2.657, 1.067, 12.098], [9.1, 5.408, 16.18], [0.394, 1.136, 13.195], [4.174, 9.455, 16.413], [7.716, 5.512, 17.072], [0.626, 2.095, 10.59], [5.668, 0.005, 18.75], [2.753, 0.511, 14.659], [0.649, 2.752, 15.25], [1.913, 8.9, 17.558], [0.56, -0.108, 18.958], [5.319, 8.024, 16.712], [9.639, 6.699, 10.348], [0.878, 1.196, 14.912], [4.872, 3.584, 16.374], [7.991, 7.11, 18.93], [2.899, 6.701, 18.545], [8.888, 6.587, 14.809], [3.575, 6.479, 13.231], [3.069, 4.957, 13.951]]}, "run_times": ["melt and quench of 2 cells with the learned potential PET-MAD, 64 runs (172 atoms): 2,081 to 5,936 s each on 4 vCPUs (AMD EPYC, Intel Xeon).", "r²SCAN relaxation, 128 runs (172 atoms): 104 to 733 s each on 16 vCPUs (AMD EPYC, Intel Xeon).", "HSE06 single point, 4 runs (172 atoms): 557 to 805 s each on 16 vCPUs (AMD EPYC)."]}